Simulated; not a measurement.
{"formula": "NaPuMoO4(SeO4)", "space_group": "I-4", "property": "relaxed structure and formation energy", "method": {"name": "r²SCAN", "program": "dft", "known_error": "On compounds of Pa to Cm in our tests, with or without rVV10, it missed over 50 measured formation enthalpies by 0.07 to 0.08 eV per atom and 147 volumes by 2.2% on average."}, "notes": ["A learned potential took the relaxation's first steps, and DFT finished it. No distortion of lower symmetry was looked for, except any that an order of spins or orbitals brings, so the crystal may be unstable against one.", "The values with spin–orbit coupling rest on a further run, with no atom moved and the spins started along c. All the others leave it out. With Pa to Cm we haven't tested the coupling's effect on the formation energy against measurement, and it can differ much between functionals and between programs.", "The hull is built from a list of measured and predicted phases of these elements, in the same method. Most of those were relaxed by a learned potential and then loosely by DFT, which in a few left the potential's cell as it was.", "In our tests the cohesive energies of 22 transition metals missed by 0.4 eV per atom on average, and a compound carries its elements' errors in proportion.", "In our tests the cohesive energies of Th to Cm missed by up to 1 eV per atom.", "The density takes Pu's mass number as 244.", "A label such as O1 counts that element's sites, in the structure's order.", "Our list of phases has no other structure of this formula, so none was compared.", "A partly filled 5f shell has several states in r²SCAN, and a calculation can end in one that is up to 0.1 eV per atom above the lowest, with another gap and another ranking of the magnetic orders.", "The moments on plutonium are the spins alone, without the orbital moment, which opposes the spin and is usually as large or larger. The real moments on plutonium, and their order, may be quite different, or they may vanish. With five 5f electrons plutonium's real moment is about 1 μB at most, and with six it is zero, so a larger spin here doesn't mean a larger real moment.", "Plutonium has no stable isotope, so this crystal is radioactive.", "With spin–orbit coupling a gap in r²SCAN is usually too narrow, so it needn't be nearer the real one than the gap without.", "r²SCAN can choose the wrong magnetic order, or give one to a crystal that really has none."], "caution": "Some of these results are doubtful; see the notes after them.", "structure": {"cell": {"a": 5.225, "c": 11.524}, "sites": [["Na", "2a", 0, 0, 0], ["Pu", "2c", 0, 0.5, 0.25], ["Mo", "2b", 0, 0, 0.5], ["Se", "2d", 0, 0.5, 0.75], ["O", "8g", 0.1306, 0.2515, 0.4147], ["O", "8g", 0.1423, 0.7226, 0.8289]], "relaxed_in": "r²SCAN", "before_relaxation": {"source": "a calculated one from the Open Quantum Materials Database", "space_group": "I-4", "cell": {"a": 5.193, "c": 11.472}, "sites": [["Na", "2a", 0, 0, 0], ["Pu", "2c", 0, 0.5, 0.25], ["Mo", "2b", 0, 0, 0.5], ["Se", "2d", 0, 0.5, 0.75], ["O", "8g", 0.1389, 0.2544, 0.4148], ["O", "8g", 0.1467, 0.7252, 0.8308]]}}, "values": {"formation_energy_eV_per_atom": -2.07, "energy_above_hull_meV_per_atom": 55, "cohesive_energy_eV_per_atom": 5.0, "band_gap_eV": 0.51, "gap_is_direct": true, "least_direct_gap_eV": 0.51, "density_g_per_cm3": 6.02, "volume_Å3_per_atom": 13.11, "magnetic_order": "ferromagnetic", "kind_of_order_is_decided_in_this_method": false, "net_moment_μB_per_formula_unit": 5.0, "formation_energy_with_spin_orbit_eV_per_atom": -2.061, "band_gap_with_spin_orbit_eV": 0.35, "dimensions_of_bonding": 3, "is_polar": false, "nearest_neighbours_Å": {"Se–O": 1.65, "Mo–O": 1.78, "Pu–O": 2.4, "Na–O": 2.53}, "neighbours": {"Na": "8 O (4 at 2.53 and 4 at 2.56 Å) [NaO₈ triangular dodecahedron]", "Pu": "8 O (4 at 2.40 and 4 at 2.53 Å) [PuO₈ triangular dodecahedron]", "Mo": "4 O at 1.78 Å [MoO₄ tetrahedron]", "Se": "4 O at 1.65 Å [SeO₄ tetrahedron]", "O1": "1 Mo at 1.78 Å, 1 Pu at 2.40 Å and 1 Na at 2.53 Å", "O2": "1 Se at 1.65 Å, 1 Pu at 2.53 Å and 1 Na at 2.56 Å"}, "shortest_distances_of_other_pairs_Å": {"Na–Mo": 3.69, "Na–Pu": 3.89, "Pu–Mo": 3.89}, "lowest_mixture_of_other_formulas": [{"formula": "Na4PuMo4O16", "space_group": "I4_1/a", "share_of_atoms": 0.521, "formation_energy_eV_per_atom": -2.377, "structure_is_from": "the Materials Project"}, {"formula": "PuO2(SeO3)", "space_group": "P2_1/m", "share_of_atoms": 0.292, "formation_energy_eV_per_atom": -1.93, "structure_is_by_analogy": true}, {"formula": "Pu(SeO3)2", "space_group": "P2_1/c", "share_of_atoms": 0.188, "formation_energy_eV_per_atom": -1.726, "structure_is_from": "the Materials Project"}], "energy_above_that_mixture_meV_per_atom": 55}, "notes_on_the_results": {"notes": ["Through its 8 O, Na shares edges with 4 Pu, and corners with 4 Mo and 4 Se. Through its 8 O, Pu shares edges with 4 Na, and corners with 4 Mo and 4 Se. Through its 4 O, Mo shares corners with 4 Na and 4 Pu. Through its 4 O, Se shares corners with 4 Na and 4 Pu.", "The formation energy is relative to bcc Na, distorted δ-Pu (not its usual form, antiferromagnetic in r²SCAN, unlike the real metal), bcc Mo, trigonal Se and O₂ molecules.", "The magnetic order is undecided, since the lowest states are too close to rank with confidence.", "A distortion to a lower symmetry shifts atoms by up to 0.02 Å, which is averaged out in the structure that is given. Before that averaging, Pu has 8 O at 2.38 to 2.55 Å.", "The band gap is direct, at Γ. Both edges of the gap belong to the majority spin. r²SCAN puts the filled 5f levels of plutonium too high and the empty ones too low, so the real gap may be much wider than r²SCAN's, as it was by 1.5 to 2 eV in our tests of three dioxides.", "Spin–orbit coupling changes the gap by at most a third, and on average narrows the direct gaps by under a third of the least one, so the bands are taken not to be inverted by it.", "A run with spin–orbit coupling can settle in several states, so it was started both afresh and from the saved density of a run without the coupling. The start from the density gives the values with the coupling, since it ended 157 meV per Pu atom below the fresh start, which had no gap, or one under 0.05 eV. These starts can't rule out a still lower state. Each run that read the density was on the DFT code, and its time includes a repeat of the run that saved it."]}, "run_times": {"relaxation_and_ground_state": ["The learned potential PET-OMat, first guess at the structure, which DFT may not use (12 atoms): 9 s on 4 vCPUs (AMD EPYC).", "r²SCAN single point, 7 runs (12 atoms, spin-polarised): from 31 s (200 k-points, light settings) to 63 s (128 k-points, light settings) on 4 vCPUs, summing to 6.1 min.", "r²SCAN single point, 10 runs (spin-polarised): from 28 s (24 atoms, 100 k-points, light settings) to 3.7 min (24 atoms, 128 k-points) on 16 vCPUs (Intel Xeon), summing to 14 min.", "r²SCAN relaxation, 5 runs (spin-polarised): from 3.6 min (12 atoms, 128 k-points, 9 steps) to 18 min (24 atoms, 128 k-points, 7 steps) on 16 vCPUs (Intel Xeon), summing to 38 min.", "r²SCAN single point with band energies, 2 runs (12 atoms, 245 k-points, spin-polarised): 81 s (bands at 5 k-points) and 1.8 min (bands at 235 k-points) on 16 vCPUs (Intel Xeon).", "r²SCAN single point with band energies (12 atoms, 75 k-points, bands at 15 k-points, spin-polarised): 2.4 min on 4 vCPUs (Intel Xeon).", "r²SCAN+SOC single point with band energies (12 atoms, 75 k-points, bands at 15 k-points): 2.2 min on 16 vCPUs (Intel Xeon).", "r²SCAN+SOC single point with band energies, 2 runs (12 atoms, 75 k-points): 4.2 min (bands at 15 k-points) and 12 min (with a search for the band edges over many further k-points) on 4 vCPUs (Intel Xeon).", "Together these used 17 vCPU-hours."]}}